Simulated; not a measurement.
{"formula": "La2Pd4AlSn", "space_group": "P-3m1", "property": "electric field gradients and quadrupole couplings", "method": {"name": "r²SCAN", "program": "our DFT code", "known_error": "In our tests on 74 crystals, 83 quadrupole couplings of various elements lay typically 10% from the measured ones, and within 25% four times in five, though small ones can be far off."}, "notes": ["The gradients are for atoms at rest. Vzz is the tensor's principal value of largest size. A coupling is the size of eQVzz/h, for the isotope's tabulated quadrupole moment Q (Stone, IAEA, INDC(NDS)-0833, 2021). A site's number counts its element's sites in the structure's order.", "Spin–orbit coupling is left out, which can move the gradients at and beside Sn. In our tests it moved some heavy elements' by next to nothing, and Bi's in Bi₂Se₃ by over half."], "caution": "Some of these results are doubtful; see the notes after them.", "structure": {"cell": {"a": 4.54, "c": 9.649}, "sites": [["La", "2d", "1/3", "2/3", 0.2479], ["Pd", "2d", "1/3", "2/3", 0.5773], ["Pd", "2d", "1/3", "2/3", 0.9373], ["Al", "1a", 0, 0, 0], ["Sn", "1b", 0, 0, 0.5]], "relaxed_in": "r²SCAN", "starting_structure": "a calculated one from the Open Quantum Materials Database"}, "values": {"sites": {"La": {"Vzz_1e21_V_per_m2": -7.55, "asymmetry": 0.0, "isotope": "139La", "quadrupole_coupling_size_MHz": 37.6, "highest_NQR_line_MHz": 8.06}, "Pd1": {"Vzz_1e21_V_per_m2": 6.5, "asymmetry": 0.0, "isotope": "105Pd", "quadrupole_coupling_size_MHz": 104, "highest_NQR_line_MHz": 31.1}, "Pd2": {"Vzz_1e21_V_per_m2": 9.1, "asymmetry": 0.0, "isotope": "105Pd", "quadrupole_coupling_size_MHz": 145, "highest_NQR_line_MHz": 43.6}, "Al": {"Vzz_1e21_V_per_m2": 3.65, "asymmetry": 0.0, "Vzz_axis": "along c", "isotope": "27Al", "quadrupole_coupling_size_MHz": 13.0, "highest_NQR_line_MHz": 3.89}, "Sn": {"Vzz_1e21_V_per_m2": 7.28, "asymmetry": 0.0}}}, "ground_state": {"method": "r²SCAN", "program": "our DFT code", "energy_above_hull_meV_per_atom": 61, "magnetic_order": "none"}, "notes_on_the_results": {"notes": ["By Löwdin's projections, Al's p orbital along the axis of Vzz holds 0.60 electrons, and the two across it 0.82 each on average. These counts move charge from anions to cations, so they compare only between sites with like neighbours, and to about 0.03 electron. In our tests such counts followed large changes of a gradient, but not always those of about 10%.", "The gradient at Pd1 and Pd2 is what is left of large parts that cancel. In our repeats of gradients over 0.3 × 10²¹ V/m² that passed our other checks, our DFT code's and VASP's sizes differed by over a quarter at 3 of 36 sites of Pd and 12 of 55 of Pt.", "At La, Pd1, Pd2 and Sn, a coarser mesh of k-points may change the gradient by up to a quarter, or by 0.04 × 10²¹ V/m² where it is small."]}, "run_times": {"this_property": ["Our DFT code, r²SCAN single point with electric field gradients (8 atoms, 2,916 k-points): 10 s on 16 vCPUs (AMD EPYC).", "Our DFT code, r²SCAN single point with electric field gradients (8 atoms, 1,125 k-points): 16 s on 4 vCPUs (AMD EPYC).", "Our DFT code, r²SCAN single point (8 atoms, 605 k-points): 14 s on 4 vCPUs (AMD EPYC).", "Together these used 4.7 vCPU-minutes."]}}